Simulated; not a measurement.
{"formula": "Ag7MnF12", "space_group": "P-1", "property": "magnetic ground state among collinear orders", "method": {"name": "r²SCAN+U (U = 1.7 eV on Mn)", "program": "dft", "known_error": "On oxides and halides with a U in our tests, it told rightly whether a magnet has a net moment or is an antiferromagnet in 158 of 184, missed measured ordered moments by 0.3 μB on average, and gave an order to 10 of 11 that really have none. Its competing phases and elements may have used one too. Put on one zero, their energies agreed within 0.13 meV per atom in nine of ten, but about one magnetic run in fifty ended in another state."}, "notes": ["The moments are spins alone, and a site's is that within a sphere whose radius is about 0.4 of its atom's shortest bond.", "A label such as Ag1 counts that element's sites, in the structure's order.", "The polarisation is averaged over about 0.1 eV."], "caution": "Some of these results are doubtful; see the notes after them.", "structure": {"cell": {"a": 5.823, "b": 7.128, "c": 8.359, "alpha": 111.8, "beta": 99.31, "gamma": 113.72}, "sites": [["Ag", "1a", 0, 0, 0], ["Ag", "2i", 0.2206, 0.5144, 0.3829], ["Ag", "2i", 0.373, 0.578, 0.8911], ["Ag", "2i", 0.546, 0.0366, 0.7711], ["Mn", "1b", 0, 0, 0.5], ["F", "2i", 0.2068, 0.8211, 0.8748], ["F", "2i", 0.0126, 0.2705, 0.5218], ["F", "2i", 0.1021, 0.1255, 0.7507], ["F", "2i", 0.3504, 1.1138, 0.5219], ["F", "2i", 0.5402, 0.681, 0.7043], ["F", "2i", 0.2754, 0.5492, 0.1205]], "relaxed_in": "r²SCAN+U (U = 1.7 eV on Mn)", "starting_structure": "a calculated one from the Alexandria database"}, "values": {"magnetic_order": "ferromagnetic", "kind_of_order_is_decided_in_this_method": true, "net_moment_μB_per_formula_unit": 2.0, "magnetisation_T": 0.085, "site_moments_μB": {"Ag1": -0.07, "Ag2": -0.09, "Ag3": -0.2, "Mn": 2.59, "F1": -0.04, "F5": -0.05, "F6": -0.08}, "spin_polarisation_at_fermi_level_percent": 95, "whole_band_gap_of_the_insulating_spin_eV": 1.63}, "ground_state": {"method": "r²SCAN+U", "program": "dft", "energy_above_hull_meV_per_atom": 25}, "notes_on_the_results": {"notes": ["By their coarse meshes of k-points, the list's energies can be several meV off.", "The crystal's relaxation moved far from the starting structure.", "Another structure of this formula, one from Alexandria in space group P-1 too but with its atoms arranged differently, lies 6 meV per atom below the crystal.", "This is the lowest state found from 30 collinear starts. The list's distances and energies, per Mn, are from rougher runs with fewer k-points, on the structure relaxed from parallel spins. With the full k-points, and relaxed only where that promised a gain, the best other state lies 5.4 meV per Mn higher. The list leaves out further states, from +50 up.", "The electrons with a U may settle in several states, and this is the lowest that a search found in this cell.", "The ground state's Fermi level lies about 0.2 eV below a gap of about 0.6 eV, with 1 hole between them for every 20 atoms. It is a half-metal, with its gap in the minority spin. The polarisation's average reaches an edge of that gap, so the polarisation isn't a half-metal's 100% in the other spin, and the crystal may only be near one.", "The crystal comes out as a metal with its U, which suits insulators: a U favours moments, and an order of charges or orbitals that would open a gap can be missed."]}}